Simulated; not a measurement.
{"formula": "Ca2Ni12Si7", "space_group": "P-6", "property": "band gap", "method": {"name": "HSE06, without phonons or spin–orbit coupling", "program": "dft", "known_error": "In our tests HSE06 closed several narrow gaps, of up to 0.3 eV, and an optical one of 0.75 eV. A zero can also be false where the real crystal has a lower symmetry."}, "values": {"band_gap_eV": 0.0}, "structure": {"cell": {"a": 9.139, "c": 3.664}, "sites": [["Ca", "1a", 0, 0, 0], ["Ca", "1d", "1/3", "2/3", 0.5], ["Ni", "3j", 0.1125, 0.3865, 0], ["Ni", "3j", 0.3888, 0.2012, 0], ["Ni", "3k", 0.0384, 0.7557, 0.5], ["Ni", "3k", 0.5544, 0.1287, 0.5], ["Si", "1e", "2/3", "1/3", 0], ["Si", "3j", 0.0573, 0.6077, 0], ["Si", "3k", 0.2658, 0.0324, 0.5]], "relaxed_in": "r²SCAN", "starting_structure": "a calculated one from the Alexandria database"}, "ground_state": {"method": "r²SCAN", "program": "dft", "energy_above_hull_meV_per_atom": 24, "band_gap_eV": 0.0, "magnetic_order": "none"}, "run_times": {"this_property": ["HSE06 single point with band energies (21 atoms, 72 k-points, bands at 6 k-points): 3.0 min on 16 vCPUs (Intel Xeon)."]}}